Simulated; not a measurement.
{"formula": "C14H14O3S", "space_group": "P-1", "property": "Bader charges", "method": {"name": "r²SCAN+rVV10, with Bader's analysis of the density", "program": "our DFT code", "known_error": "In our tests on over 100 crystals, our DFT code's and VASP's mean charges of an element differed by 0.01 e in the median, and by about 0.3 e at most, in perchlorates, where our DFT code's match a calculation with all the electrons."}, "notes": ["Sites are numbered by element in the order of the structure's list, and are given only where an element's atoms differ by 0.05 e or more.", "A Bader charge is not an oxidation state: in a salt it's usually smaller, and in an alloy it also counts how the atoms share the space.", "Our own script averages the atoms' charges, and gives any maximum of the density on a bond between two like atoms of a non-metal or metalloid to those atoms.", "The remaining notes are on the crystal's structure and ground state.", "In a crystal of molecules, the gap in r²SCAN+rVV10 was typically 35 to 45% narrower than by G₀W₀ in our tests."], "structure": {"cell": {"a": 6.862, "b": 8.09, "c": 10.791, "alpha": 78.54, "beta": 84.48, "gamma": 84.99}, "sites": [["C", "2i", 0.0206, 0.2542, 0.0384], ["C", "2i", 0.0421, 0.7211, 0.7289], ["C", "2i", 0.0544, 0.7688, 0.0732], ["C", "2i", 0.0677, 0.1766, 0.831], ["C", "2i", 0.1096, 0.6869, 0.8606], ["C", "2i", 0.1279, 0.6814, 0.5004], ["C", "2i", 0.1477, 0.6084, 0.6418], ["C", "2i", 0.2229, 0.2199, 0.0494], ["C", "2i", 0.2613, 0.8277, 0.4606], ["C", "2i", 0.2686, 0.1452, 0.8424], ["C", "2i", 0.2901, 0.6094, 0.8847], ["C", "2i", 0.3448, 0.1686, 0.9519], ["C", "2i", 0.367, 0.5837, 0.6557], ["C", "2i", 0.4303, 0.5603, 0.7883], ["H", "2i", 0.0059, 0.1577, 0.7464], ["H", "2i", 0.0242, 0.277, 0.5174], ["H", "2i", 0.0618, 0.8554, 0.6894], ["H", "2i", 0.088, 0.4841, 0.6675], ["H", "2i", 0.1149, 0.2933, 0.2681], ["H", "2i", 0.1757, 0.5828, 0.4457], ["H", "2i", 0.2096, 0.7442, 0.0851], ["H", "2i", 0.1959, 0.948, 0.4814], ["H", "2i", 0.2886, 0.2386, 0.1323], ["H", "2i", 0.3207, 0.847, 0.362], ["H", "2i", 0.3376, 0.5813, 0.9801], ["H", "2i", 0.3623, 0.1017, 0.7669], ["H", "2i", 0.4319, 0.4788, 0.6123], ["H", "2i", 0.5009, 0.1469, 0.9619], ["O", "2i", 0.3557, 0.2726, 0.5151], ["O", "2i", 0.4008, 0.4974, 0.1918], ["O", "2i", 0.4764, 0.8962, 0.6376], ["S", "2i", 0.4666, 0.7723, 0.5586]], "relaxed_in": "r²SCAN+rVV10", "starting_structure": "a measured one from the Crystallography Open Database"}, "values": {"mean_charges_e": {"C": 0.03, "H": 0.07, "O": -1.32, "S": 2.56}, "charges_of_unlike_sites_e": {"C1": -0.01, "C2": 0.0, "C3": -0.03, "C4": -0.04, "C5": -0.03, "C6": -0.01, "C7": 0.05, "C8": -0.04, "C9": -0.15, "C10": -0.04, "C11": -0.04, "C12": -0.03, "C13": -0.17, "C14": 0.99, "H1": 0.03, "H2": 0.07, "H3": 0.02, "H4": 0.05, "H5": 0.06, "H6": 0.04, "H7": 0.07, "H8": 0.07, "H9": 0.07, "H10": 0.09, "H11": 0.11, "H12": 0.08, "H13": 0.11, "H14": 0.05, "O1": -1.37, "O2": -1.2, "O3": -1.38}, "mean_basin_volumes_Å3": {"C": 9.8, "H": 6.3, "O": 18.2, "S": 6.8}}, "ground_state": {"method": "r²SCAN+rVV10", "program": "our DFT code", "energy_above_hull_meV_per_atom": 191, "magnetic_order": "none"}, "notes_on_the_results": {"notes": ["The remaining notes are on the crystal's structure and ground state.", "Its volume ends 6% smaller than in the measured structure from which it began. The calculation leaves out thermal and zero-point expansion."]}, "run_times": {"this_property": ["Our DFT code, r²SCAN+rVV10 single point with Bader charges (64 atoms, 72 k-points): 56 s on 16 vCPUs (Intel Xeon)."]}}